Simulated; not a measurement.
{"formula": "ZnHf(SO4)3", "space_group": "R3c", "property": "electronic permittivity and Born charges", "method": {"name": "HSE06 perturbation theory, with the ions held, on the structure from r²SCAN", "program": "dft", "known_error": "In our tests of HSE06 on 19 crystals without moments, the electronic permittivity was typically 2% from the measured one, and at worst 35% too low."}, "notes": ["The indices and the reflectance, at normal incidence, hold well below the gap and above the vibrations, and the polarisability is by Clausius and Mossotti's relation. A single permittivity is a mean over directions, and the single index and the reflectance follow from the mean electronic permittivity. The principal indices are listed lowest first, and the birefringence is their spread.", "Tensors have x along a and y in the plane of a and b, and a Born tensor is that of the atom at its site's listed position, with a row for each direction of the field. An element's sites are numbered in the structure's order.", "The values leave out spin–orbit coupling.", "The remaining notes are on the crystal's structure and ground state.", "The gap in r²SCAN is typically 20 to 30% too narrow, by our tests."], "caution": "Some of these results are doubtful; see the notes after them.", "structure": {"cell": {"a": 8.683, "c": 22.781}, "sites": [["Zn", "6a", 0, 0, 0.0016], ["Hf", "6a", 0, 0, 0.2086], ["S", "18b", 0.0095, 0.2933, 0.1023], ["O", "18b", 0.0334, 0.2084, 0.7596], ["O", "18b", 0.0443, 0.2155, 0.0513], ["O", "18b", 0.1573, 0.4615, 0.8216], ["O", "18b", 0.1545, 0.47, 0.1139]], "relaxed_in": "r²SCAN", "starting_structure": "a calculated one from the Materials Project"}, "values": {"electronic_permittivity": 2.48, "refractive_index": 1.58, "principal_refractive_indices": [1.566, 1.581, 1.581], "birefringence": 0.014, "reflectance_below_the_gap": 0.05, "electronic_polarisability_Å3_per_formula_unit": 19.6, "electronic_permittivity_tensor": [[2.5, 0, 0], [0, 2.5, 0], [0, 0, 2.45]], "born_charges_e": [{"site": "Zn", "mean": 2.7, "tensor": [[2.72, -0.1, 0], [0.1, 2.72, 0], [0, 0, 2.65]]}, {"site": "Hf", "mean": 5.67, "tensor": [[5.69, 0.1, 0], [-0.1, 5.69, 0], [0, 0, 5.62]]}, {"site": "S", "mean": 4.13, "tensor": [[4.37, -0.33, 0.56], [-0.36, 4.04, -0.32], [1.0, -0.01, 3.97]]}, {"site": "O1", "mean": -2.05, "tensor": [[-1.34, 0.95, 0.41], [1.08, -3.34, -1.06], [0.62, -1.3, -1.48]]}, {"site": "O2", "mean": -1.44, "tensor": [[-1.25, 0.4, 0.43], [0.36, -1.34, -0.54], [0.31, -0.54, -1.72]]}, {"site": "O3", "mean": -1.94, "tensor": [[-1.34, -0.62, -0.74], [-0.75, -2.06, -1.38], [-0.74, -1.21, -2.41]]}, {"site": "O4", "mean": -1.49, "tensor": [[-1.12, -0.49, -0.26], [-0.47, -2.23, -0.45], [-0.37, -0.6, -1.12]]}]}, "ground_state": {"method": "r²SCAN", "program": "dft", "energy_above_hull_meV_per_atom": 0, "magnetic_order": "none"}, "notes_on_the_results": {"notes": ["The structure's stability wasn't tested in HSE06. In r²SCAN a vibration at Γ is imaginary, at 57i cm⁻¹."]}, "run_times": {"this_property": ["HSE06 single point (34 atoms, 9 k-points): 20 s on 16 vCPUs (AMD EPYC).", "HSE06 DFPT permittivity and Born charges with their ground state (34 atoms, 9 k-points, further k-points of its own for the field's response): 2.0 min on 32 vCPUs (Intel Xeon).", "Together these used 70 vCPU-minutes."]}}